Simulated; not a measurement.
{"formula": "Gd(OH)2Br", "space_group": "P2_1/m", "property": "magnetic ordering temperature, exchange couplings and magnons", "method": {"name": "r²SCAN+rVV10 fit to collinear orders' energies, with a classical Monte Carlo", "program": "The DFT code and UppASD 6.0.2", "known_error": "Our tests had too few crystals with such spins to give its error."}, "notes": ["These values belong to the calculated collinear order, which may well not be the real one, and another order would have others.", "The couplings are from the energies of collinear orders, with the relaxed crystal held. 17 runs were made, in cells of up to 24 atoms. The k-meshes have 30 to 60 points.", "The model leaves out anisotropy, which can hold a collinear order against a small gain.", "The Curie–Weiss temperature is much rougher than an ordering temperature, and can have the wrong sign where couplings compete.", "A coupling's neighbours are the number of such pairs that an atom of its first site has, on average.", "With the same couplings, quantum spins S would have mean-field and Curie–Weiss temperatures (S + 1)/S times as large as these classical ones.", "The model leaves out the spins' dipolar energy, which matters where they order at a few kelvin.", "The remaining notes are on the crystal's structure and ground state.", "The gap in r²SCAN+rVV10 is typically 20 to 30% too narrow, by our tests.", "r²SCAN+rVV10 can choose the wrong magnetic order, or give one to a crystal that really has none."], "caution": "Some of these results are doubtful; see the notes after them.", "values": {"neel_temperature_K": null, "mean_field_temperature_K": null, "curie_weiss_temperature_K": -2.2, "model_keeps_the_order": false, "magnon_bandwidth_meV": null, "mean_spins_with_what_they_induce_μB": {"Gd": 7.0}, "chief_couplings": [{"pair": "Gd–Gd", "distance_Å": 3.79, "neighbours": 2, "spins": "opposed", "J_meV": -0.28}, {"pair": "Gd–Gd", "distance_Å": 3.9, "neighbours": 2, "spins": "half opposed", "J_meV": -0.16}, {"pair": "Gd–Gd", "distance_Å": 3.97, "neighbours": 2, "spins": "half opposed", "J_meV": 0.08}, {"pair": "Gd–Gd", "distance_Å": 5.34, "neighbours": 2, "spins": "half opposed", "J_meV": 0.06}]}, "structure": {"cell": {"a": 6.173, "b": 3.788, "c": 6.941, "beta": 110.57}, "sites": [["Gd", "2e", 0.2001, 0.25, 0.3816], ["O", "2e", 0.0627, 0.25, 0.6576], ["O", "2e", 0.6039, 0.25, 0.4218], ["H", "2e", 0.1776, 0.25, 0.7951], ["H", "2e", 0.6162, 0.25, 0.2866], ["Br", "2e", 0.7314, 0.25, 0.9375]], "relaxed_in": "r²SCAN+rVV10", "starting_structure": "a calculated one, made by putting other elements into a structure from the Materials Project or the Crystallography Open Database and relaxing it with the learned potential PET-OMat"}, "ground_state": {"method": "r²SCAN+rVV10", "program": "dft", "energy_above_hull_meV_per_atom": 0, "magnetic_order": "antiferromagnetic"}, "notes_on_the_results": {"notes": ["They are fitted to E = −Σ J e·e over pairs of unit vectors, so a positive J favours parallel spins. There are 7 couplings, out to 7.2 Å, which take in those of longer bonds. Of the couplings, 3 are too small to tell from none, and taken as none. The fit has no separate term for 2 bonds within that reach, the shortest at 6.63 Å, so their couplings are either missing or taken in by others. The model lacks a coupling between spins two steps apart along a row of neighbours, at 7.6 Å, which no order in a merely doubled cell can show. The fit misses the energies by 0.01 meV per spin, where those energies span 0.86 meV per spin.", "All of one atom's couplings add up to: Gd +0.55 meV. In such a sum each counts as positive where it favours this order. In the model, parallel spins lie 0.57 meV per spin above this order, with the structure held.", "Cooled in UppASD, the model ends in a spiral or canted state, 0.04 meV per spin below this order. That gain is 13.1% of the cooled state's energy. In that state the Gd–Gd pairs at 3.90 Å that are parallel in this order have a mean cosine of −0.26, and the Gd–Gd pairs at 3.90 Å that are opposed in this order have a mean cosine of −0.26.", "In a classical Monte Carlo (UppASD) the cooled state orders at 0.83 K, against 2.4 K in mean field. Since that state isn't the collinear order that was calculated, neither of its temperatures is given as a value.", "The remaining notes are on the crystal's structure and ground state.", "The crystal's strongest bonds, judged by their lengths, formed layers before its relaxation, and now form a three-dimensional network."]}, "run_times": {"this_property": ["r²SCAN+rVV10 single point, 15 runs (24 atoms, spin-polarised): from 6 s to 18 s (both of those: 36 k-points) on 16 vCPUs, summing to 2.5 min.", "r²SCAN+rVV10 single point, 2 runs (12 atoms, 60 k-points, spin-polarised): 11 to 13 s each on 4 vCPUs (Intel Xeon).", "UppASD, classical Heisenberg Monte Carlo temperature scan with the model's ground state (4 spins and 16 couplings per cell, supercells of some thousands of spins): 47 s on 16 vCPUs (AMD EPYC).", "Together these used 54 vCPU-minutes."]}}